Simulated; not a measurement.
{"formula": "Bi4(P2Se6)3", "space_group": "P-1", "property": "point defect", "of": {"defect": "As on Se's site", "site": ["Se", "2i", 0.3886, 0.8322, 0.9267]}, "method": {"name": "HSE06 supercell at one k-point, with the atoms held where r²SCAN+rVV10 left them after a search in PBEsol, and corrected for its size", "program": "VASP 6.6.1, with our DFT code for the band gap and the permittivities, and pydefect 0.10.1 for the correction", "known_error": "Only two deep acceptors' levels were checked, which were 0.06 and 0.13 eV deeper than measured."}, "notes": ["Only the nearest neighbours are listed, so longer bonds may be left out.", "The remaining notes are on the crystal's structure and ground state.", "Without spin–orbit coupling, the gap in r²SCAN+rVV10 of a compound of Pb, Bi or Po can be far wider than the real one, as it is in PbTe and Bi₂Te₃.", "With spin–orbit coupling a gap in r²SCAN+rVV10 is usually too narrow, so it needn't be nearer the real one than the gap without."], "caution": "Some of these results are doubtful; see the notes after them.", "structure": {"cell": {"a": 6.796, "b": 12.261, "c": 17.899, "alpha": 93.81, "beta": 90.43, "gamma": 91.58}, "sites": [["Bi", "2i", 0.0211, 0.1001, 0.1128], ["Bi", "2i", 0.0664, 0.4673, 0.8108], ["Bi", "2i", 0.4317, 0.9721, 0.3103], ["Bi", "2i", 0.4704, 0.6053, 0.6158], ["P", "2i", 0.0525, 0.1647, 0.7716], ["P", "2i", 0.0611, 0.4894, 0.4423], ["P", "2i", 0.0732, 0.8248, 0.113], ["P", "2i", 0.4278, 0.4131, 0.1512], ["P", "2i", 0.4308, 0.0792, 0.4872], ["P", "2i", 0.4523, 0.7468, 0.8197], ["Se", "2i", 0.1168, 0.9888, 0.7494], ["Se", "2i", 0.1203, 0.3179, 0.4193], ["Se", "2i", 0.1432, 0.6553, 0.0835], ["Se", "2i", 0.155, 0.3782, 0.0861], ["Se", "2i", 0.1593, 0.4362, 0.6271], ["Se", "2i", 0.1725, 0.7771, 0.3009], ["Se", "2i", 0.1651, 0.0294, 0.4216], ["Se", "2i", 0.1677, 0.1043, 0.9519], ["Se", "2i", 0.1986, 0.7008, 0.7463], ["Se", "2i", 0.3009, 0.1887, 0.244], ["Se", "2i", 0.3144, 0.2706, 0.779], ["Se", "2i", 0.3273, 0.9396, 0.114], ["Se", "2i", 0.3344, 0.5949, 0.446], ["Se", "2i", 0.3514, 0.8501, 0.5869], ["Se", "2i", 0.3552, 0.5102, 0.9203], ["Se", "2i", 0.3643, 0.1668, 0.5938], ["Se", "2i", 0.3753, 0.5095, 0.258], ["Se", "2i", 0.3886, 0.8322, 0.9267]], "relaxed_in": "r²SCAN+rVV10", "starting_structure": "a measured one from the Crystallography Open Database"}, "values": {"host_band_gap_eV": 2.04, "stable_charges": [1, 0, -1], "transition_levels": [{"charges": "+1/0", "above_valence_band_eV": 0.65, "below_conduction_band_eV": 1.39}, {"charges": "0/-1", "above_valence_band_eV": 0.67, "below_conduction_band_eV": 1.37}]}, "ground_state": {"method": "r²SCAN+rVV10", "program": "our DFT code", "energy_above_hull_meV_per_atom": 0, "magnetic_order": "none"}, "notes_on_the_results": {"notes": ["Charges from +1 to −1 were calculated, in a supercell of 112 atoms whose images lie 13.6 Å apart. There, at one mean-value k-point, away from Γ, VASP relaxed twelve defect structures with PBEsol, and then, with r²SCAN+rVV10, the best at each charge that the defect held. A relaxation stops, often at its first step in the second functional, once it is predicted to gain under 4 meV more in the first or 8 meV in the second, and that gain is counted. One that runs out of steps may have up to 50 meV left. The size correction (after Kumagai and Oba) uses a static permittivity of 22 to 40 by axis. Of three sites it is on the one that is lowest at a charge of −1, by 0.08 and 0.31 eV in PBEsol. Its other charges were started only there, and on another site its levels may differ. Of the 18 sites that Se has, only three were calculated.", "VASP then ran HSE06 on four of the defect's structures and on the perfect cell, with the atoms held. Those are the states that were stable in r²SCAN or might become so, and the hybrid hasn't tested any other charge. The valence-band top is the perfect cell's highest level, moved by r²SCAN's step from its k-point to the true top, and the gap of 2.0 eV is HSE06's by our DFT code. These values leave out spin–orbit coupling, which narrows the ground state's gap by 0.39 eV.", "As the Fermi level rises through the gap, the defect's charge goes from +1 to 0, then −1. (+1/0) lies 0.65 eV above the valence-band top and 1.39 eV below the conduction-band bottom. (0/−1) lies 0.67 eV above the valence-band top and 1.37 eV below the conduction-band bottom.", "Counting from the valence-band top, the study from r²SCAN+rVV10's energies, in the same gap, has (+1/0) at 0.58 eV; (0/−1) at 0.66 eV.", "At a charge of −1, it has 1 P at 2.33 Å and 1 Se at 2.41 Å, where Se had 1 P at 2.17 Å, and one Se atom has moved 1.0 Å towards the defect's site. At a charge of 0, with one unpaired electron and 59% of the atoms' spin on one As and one Se, it has 1 Se at 2.31 Å and 1 P at 2.36 Å, where Se had 1 P at 2.17 Å, and one Se atom has moved 1.2 Å towards the defect's site. At a charge of +1, it has 1 P at 2.37 Å and 1 Se at 2.44 Å, where Se had 1 P at 2.17 Å, and lies 1.2 Å off the site.", "The charge 0 is stable by only 0.01 eV, which is within this method's error, so it may not be stable at all.", "Another form of this crystal is 1 meV per atom lower, so this one may be unstable to a distortion that this supercell can't hold.", "The remaining notes are on the crystal's structure and ground state.", "The ground state's band edges weren't searched for again with spin–orbit coupling, so its gap with that may be too wide."]}, "run_times": {"this_property": ["Our DFT code, r²SCAN single point, 2 runs (56 atoms): 22 s (6 k-points) and 65 s (30 k-points) on 16 vCPUs (AMD EPYC).", "Our DFT code, r²SCAN single point with band energies, 4 runs (56 atoms): from 45 s (18 k-points, bands at 4 k-points) to 2.5 min (6 k-points, bands at 70 k-points) on 16 vCPUs (AMD EPYC), summing to 6.3 min.", "Our DFT code, HSE06 single point with band energies (56 atoms, 4 k-points, bands at 3 k-points): 31 min on 32 vCPUs (AMD EPYC).", "Our DFT code, r²SCAN DFPT Γ-point phonons, permittivity and Born charges with their ground state (56 atoms, 12 k-points, further k-points of its own for the field's response): 33 min on 16 vCPUs (AMD EPYC).", "pydefect, finite-size charge corrections, 40 runs: 2 to 7 s each on 4 vCPUs, summing to 2.6 min.", "Its runs, timed or not, include those on the perfect crystal, and the semilocal search for the defect's structures."]}}